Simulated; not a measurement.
{"formula": "YScCF2", "space_group": "P3m1", "property": "infrared spectrum", "method": {"name": "r²SCAN, from the harmonic vibrations at Γ and the Born charges", "program": "dft", "known_error": "In our tests of r²SCAN on 200 measured infrared and Raman lines of 41 crystals, half of the frequencies were within 1.6% and nine in ten within 7%, soft ones worst, but no intensity was compared with a measurement."}, "notes": ["By symmetry, the optical modes are 4A1 + 4E, seen in both Raman and infrared spectra.", "Only a few kinds of bond are examined in naming a mode's motion, so it may also stretch others.", "The lines are at their harmonic, transverse frequencies. Stability away from Γ wasn't calculated. Intensities are areas, averaged over directions and for a mole of the formula as it's written. A relative one has the largest as 100. Brackets give the direction of the field that is absorbed. Only the main shares of the kinetic energy are given.", "The remaining notes are on the crystal's structure and ground state.", "The gap in r²SCAN is typically 20 to 30% too narrow, by our tests."], "caution": "Some of these results are doubtful; see the notes after them.", "values": {"infrared_active_lines": 8, "strongest_line_cm-1": 394, "its_intensity_km_per_mol": 2728, "total_intensity_km_per_mol": 5979, "highest_polar_longitudinal_frequency_cm-1": 628, "lines": [{"frequency_cm-1": 164, "symmetry": "E (⊥ c)", "relative_intensity": 3, "raman_active": true, "kinetic_energy": "Sc 63%, Y 34%"}, {"frequency_cm-1": 210, "symmetry": "A1 (∥ c)", "relative_intensity": 24, "raman_active": true, "kinetic_energy": "F 73%, Y 22%", "motion": "stretches Y–F"}, {"frequency_cm-1": 223, "symmetry": "E (⊥ c)", "relative_intensity": 82, "raman_active": true, "kinetic_energy": "F 70%", "motion": "stretches Sc–F"}, {"frequency_cm-1": 283, "symmetry": "A1 (∥ c)", "relative_intensity": 2, "raman_active": true, "kinetic_energy": "Sc 44%, F 40%, Y 16%", "motion": "stretches Sc–F"}, {"frequency_cm-1": 343, "symmetry": "E (⊥ c)", "relative_intensity": 2, "raman_active": true, "kinetic_energy": "F 97%", "motion": "stretches Y–F"}, {"frequency_cm-1": 394, "symmetry": "E (⊥ c)", "relative_intensity": 100, "raman_active": true, "kinetic_energy": "C 89%"}, {"frequency_cm-1": 422, "symmetry": "A1 (∥ c)", "relative_intensity": 0, "raman_active": true, "kinetic_energy": "F 61%, Sc 26%"}, {"frequency_cm-1": 585, "symmetry": "A1 (∥ c)", "relative_intensity": 6, "raman_active": true, "kinetic_energy": "C 92%"}]}, "structure": {"cell": {"a": 3.522, "c": 6.194}, "sites": [["Y", "1a", 0, 0, 0], ["Sc", "1b", "1/3", "2/3", 0.4204], ["C", "1c", "2/3", "1/3", 0.2208], ["F", "1a", 0, 0, 0.5801], ["F", "1b", "1/3", "2/3", 0.8148]], "relaxed_in": "r²SCAN", "starting_structure": "a calculated one from the Open Quantum Materials Database"}, "ground_state": {"method": "r²SCAN", "program": "dft", "energy_above_hull_meV_per_atom": 61, "magnetic_order": "none"}, "notes_on_the_results": {"notes": ["The second strongest line, at 223 cm⁻¹, is 82% as strong as the strongest, so a small error could make them change places.", "The Born charges, as means over directions and each element's atoms, are 3.63 for Y, 3.53 for Sc, −3.68 for C and −1.74 for F. A line's dipole needn't follow from the mean Born charges, since their principal values run from 2.68 to 3.96 for Sc and from −4.66 to −1.73 for C."]}, "run_times": {"this_property": ["r²SCAN DFPT Γ-point phonons, permittivity and Born charges with their ground state (5 atoms, 243 k-points, further k-points of its own for the field's response): 58 s on 4 vCPUs (Intel Xeon)."]}}